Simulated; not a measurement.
{"formula": "CaY2Au3In3", "space_group": "Amm2", "property": "electric field gradients and quadrupole couplings", "method": {"name": "r²SCAN", "program": "dft", "known_error": "These runs use's own PAW data, which differ from the ground state's."}, "notes": ["The gradients are for atoms at rest. Vzz is the tensor's principal value of largest size. A coupling is the size of eQVzz/h, for the isotope's tabulated quadrupole moment Q (Stone, IAEA, INDC(NDS)-0833, 2021). A site's number counts its element's sites in the structure's order.", "Spin–orbit coupling is left out, which can move the gradients at and beside Au and In. In our tests it moved some heavy elements' by next to nothing, and Bi's in Bi₂Se₃ by over half."], "caution": "Some of these results are doubtful; see the notes after them.", "values": {"sites": {"Ca": {"Vzz_1e21_V_per_m2": -1.2, "asymmetry": 0.59, "isotope": "43Ca", "quadrupole_coupling_size_MHz": 1.19, "highest_NQR_line_MHz": 0.245}, "Y": {"Vzz_1e21_V_per_m2": 2.59, "asymmetry": 0.56}, "Au1": {"Vzz_1e21_V_per_m2": 13.4, "asymmetry": 0.07, "Vzz_axis": "along a", "isotope": "197Au", "quadrupole_coupling_size_MHz": 177, "highest_NQR_line_MHz": 88.4}, "Au2": {"Vzz_1e21_V_per_m2": 27.4, "asymmetry": 0.16, "Vzz_axis": "along a", "isotope": "197Au", "quadrupole_coupling_size_MHz": 363, "highest_NQR_line_MHz": 182}, "In1": {"Vzz_1e21_V_per_m2": -9.16, "asymmetry": 0.09, "isotope": "115In", "quadrupole_coupling_size_MHz": 171, "highest_NQR_line_MHz": 28.5}, "In2": {"Vzz_1e21_V_per_m2": -5.47, "asymmetry": 0.55, "isotope": "115In", "quadrupole_coupling_size_MHz": 102, "highest_NQR_line_MHz": 16.6}}}, "structure": {"cell": {"a": 3.936, "b": 13.481, "c": 7.801}, "sites": [["Ca", "2a", 0, 0, 0], ["Y", "4d", 0, 0.2025, 0.3951], ["Au", "2a", 0, 0, 0.5913], ["Au", "4e", 0.5, 0.1697, 0.1001], ["In", "2b", 0.5, 0, 0.3321], ["In", "4e", 0.5, 0.129, 0.7297]], "relaxed_in": "r²SCAN", "starting_structure": "a calculated one from the Open Quantum Materials Database"}, "ground_state": {"method": "r²SCAN", "program": "dft", "energy_above_hull_meV_per_atom": 7, "magnetic_order": "none"}, "notes_on_the_results": {"notes": ["By Löwdin's projections in the DFT code, Au1's d orbitals hold 9.57 electrons, and dxy + dx²−y² − (dxz + dyz)/2 − dz² is +0.02, with z along the axis of Vzz; Au2's d orbitals hold 9.59 electrons, and dxy + dx²−y² − (dxz + dyz)/2 − dz² is −0.02, with z along the axis of Vzz. These counts move charge from anions to cations, so they compare only between sites with like neighbours, and to about 0.03 electron. A positive imbalance makes Vzz more positive, but uneven p orbitals, which aren't counted, often outweigh it.", "The gradient at Au1 and Au2 is less sure than the known error says. Those of linear gold(I) were 11 to 38% too small, and those of square-planar gold(III) up to 1.9 mm/s off, most of all where the measured one is near zero.", "At Ca, Y, In1 and In2, a coarser mesh of k-points may change the gradient by up to a quarter, or by 0.04 × 10²¹ V/m² where it is small."]}, "run_times": {"this_property": ["r²SCAN single point with electric field gradients (9 atoms, 1,872 k-points): 3.6 min on 4 vCPUs (Intel Xeon).", "r²SCAN single point with electric field gradients on a coarser k-mesh as a check (9 atoms, 896 k-points): 60 s on 4 vCPUs (Intel Xeon).", "r²SCAN single point (9 atoms, 480 k-points): 59 s on 4 vCPUs (AMD EPYC).", "Together these used 23 vCPU-minutes."]}}